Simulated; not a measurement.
{"formula": "Li2In2SiS6", "space_group": "Cc", "property": "the gap in a hybrid made for molecules, with unscreened exchange at long range", "method": {"name": "a long-range corrected hybrid, starting from the crystal as relaxed in r²SCAN", "program": "dft", "settings": {"hybrid": "LC-wPBE"}, "run_in": "LC-ωPBE", "as_run": ["The DFT code calculated the crystal as relaxed in r²SCAN, with no atom moved, in LC-ωPBE, which has no exact exchange at short range and 100% at long range, on PBE."], "in_general": "CAM-B3LYP (Yanai et al., 2004) and LC-ωPBE (Vydrov and Scuseria, 2006) lack a crystal's screening. Spin–orbit coupling and zero-point motion are left out. Allowing for those, in our tests CAM-B3LYP's gaps were 1 to 3 eV too wide in semiconductors and main-group oxides, and LC-ωPBE's 4 to 5, reaching 5 and 7 with partly filled d shells. CAM-B3LYP was within about 1 eV in alkali halides and alkaline-earth fluorides. The DFT code gives the levels and the moments. Our own scripts find the band edges, taking levels between the k-mesh's points from a like hybrid of shorter range."}, "notes": ["The DFT code calculated the crystal as relaxed in r²SCAN, with no atom moved, in LC-ωPBE, which has no exact exchange at short range and 100% at long range, on PBE."], "values": {"band_gap_by_LC-ωPBE_in_eV": 8.31}, "structure": {"cell": {"a": 12.17, "b": 7.077, "c": 12.15, "beta": 110.04}, "sites": [["Li", "4a", 0, 0.101, 0], ["Li", "4a", 0.2082, 0.2937, 0.6599], ["In", "4a", 0.0218, 0.4022, 0.3093], ["In", "4a", 0.344, 0.0694, 0.0046], ["Si", "4a", 0.2741, 0.2322, 0.2483], ["S", "4a", 0.0159, 0.2545, 0.4916], ["S", "4a", 0.2007, 0.2563, 0.0638], ["S", "4a", 0.2065, 0.0142, 0.7998], ["S", "4a", 0.2259, 0.4768, 0.3226], ["S", "4a", 0.3953, 0.2293, 0.6189], ["S", "4a", 0.4587, 0.2428, 0.3046]], "relaxed_in": "r²SCAN", "starting_structure": "a measured one from the Crystallography Open Database"}, "notes_on_the_results": {"notes": ["Band gap (LC-ωPBE): 8.31 eV, direct, at Γ. r²SCAN's own gap is 2.65 eV, and direct."]}, "run_times": {"this_calculation": ["LC-ωPBE single point (22 atoms, 24 k-points): 72 s on 32 vCPUs (AMD EPYC).", "The DFT code, double-range-separated hybrid single point with band energies (22 atoms, 24 k-points, bands at 2 k-points): 89 s on 32 vCPUs (AMD EPYC).", "Together these used 86 vCPU-minutes."]}}